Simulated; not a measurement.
{"formula": "Bi2WO6", "space_group": "Pca2_1", "property": "the gap and the moments in a hybrid functional", "method": {"name": "a hybrid functional, starting from the crystal as relaxed in r²SCAN", "program": "dft", "settings": {"hybrid": "r2SCANh"}, "run_in": "r²SCANh", "as_run": ["The DFT code calculated the crystal as relaxed in r²SCAN, with no atom moved, in r²SCANh, which has 10% exact exchange at every range, with the rest of exchange and correlation from r²SCAN."], "in_general": "Bands and any moments are made self-consistent in the hybrid from the ground state's magnetic order, with atoms held and without spin–orbit coupling. The less a crystal screens, the more exact exchange it needs. In our tests against 125 nonmagnetic solids' measured gaps, HSE06 was mostly nearer where PBE0 gave under 5 eV, which averaged 0.5 too wide. PBE0 was nearer above. Beyond 6.5 eV both fell short. The DFT code gives the levels and the moments, and our own scripts find the band edges among them.", "caveats": ["Spin–orbit coupling, which is left out, may narrow this gap. In our tests on 266 insulators with bismuth, pooled over methods from PBE and r²SCAN to hybrids and G₀W₀, it took 0.45 eV off the gap in the median, and up to 1.7."]}, "notes": ["The DFT code calculated the crystal as relaxed in r²SCAN, with no atom moved, in r²SCANh, which has 10% exact exchange at every range, with the rest of exchange and correlation from r²SCAN."], "structure": {"cell": {"a": 5.48, "b": 16.569, "c": 5.5}, "sites": [["Bi", "4a", 0.0228, 0.0768, 0], ["Bi", "4a", 0.0242, 0.5768, 0.4917], ["W", "4a", -0.0042, 0.7503, 0.0297], ["O", "4a", 0.0701, 0.1422, 0.6092], ["O", "4a", 0.0755, 0.643, 0.0977], ["O", "4a", 0.2149, 0.7694, 0.7952], ["O", "4a", 0.2283, 0.2688, 0.8498], ["O", "4a", 0.2356, 1.0003, 0.2863], ["O", "4a", 0.2352, 0.5005, 0.7766]], "relaxed_in": "r²SCAN", "starting_structure": "a measured one from the Crystallography Open Database"}, "values": {"band_gap_by_r²SCANh_in_eV": 3.26}, "notes_on_the_results": {"notes": ["Band gap (r²SCANh): 3.26 eV, direct, at Γ. Spin–orbit coupling, which is left out, may narrow this gap. In our tests on 266 insulators with bismuth, pooled over methods from PBE and r²SCAN to hybrids and G₀W₀, it took 0.45 eV off the gap in the median, and up to 1.7. r²SCAN's own gap is 2.57 eV, and direct."]}, "run_times": {"this_calculation": ["r²SCANh single point with band energies (36 atoms, 18 k-points, bands at 7 k-points): 2.4 min on 16 vCPUs (AMD EPYC)."]}}